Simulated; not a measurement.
{"formula": "Ac2MnScO6", "space_group": "P4/mmm", "property": "Bader charges", "method": {"name": "r²SCAN+U (U = 1.7 eV on Mn), with Bader's analysis of the density", "program": "our DFT code", "known_error": "In our tests on over 100 crystals, our DFT code's and VASP's mean charges of an element differed by 0.01 e in the median, and by about 0.3 e at most, in perchlorates, where our DFT code's match a calculation with all the electrons."}, "notes": ["Sites are numbered by element in the order of the structure's list, and are given only where an element's atoms differ by 0.05 e or more.", "A Bader charge is not an oxidation state: in a salt it's usually smaller, and in an alloy it also counts how the atoms share the space.", "Our own script averages the atoms' charges, and gives any maximum of the density on a bond between two like atoms of a non-metal or metalloid to those atoms.", "Electrons between the atoms, as in an electride, count as an atom's unless the density has a maximum there.", "The values leave out spin–orbit coupling.", "The remaining notes are on the crystal's structure and ground state.", "r²SCAN+U can choose the wrong magnetic order, or give one to a crystal that really has none."], "caution": "The crystal's structure or ground state is in some doubt; see the notes after the results.", "values": {"mean_charges_e": {"Mn": 1.79, "Sc": 2.05, "Ac": 2.28, "O": -1.4}, "charges_of_unlike_sites_e": {"O1": -1.44, "O2": -1.37, "O3": -1.38}, "mean_basin_volumes_Å3": {"Mn": 7.3, "Sc": 7.5, "Ac": 20.8, "O": 12.5}}, "structure": {"cell": {"a": 4.064, "c": 7.962}, "sites": [["Mn", "1a", 0, 0, 0], ["Sc", "1b", 0, 0, 0.5], ["Ac", "2h", 0.5, 0.5, 0.243], ["O", "2e", 0, 0.5, 0.5], ["O", "2f", 0, 0.5, 0], ["O", "2g", 0, 0, 0.241]], "relaxed_in": "r²SCAN+U (U = 1.7 eV on Mn)", "starting_structure": "a calculated one from the Alexandria database"}, "ground_state": {"method": "r²SCAN+U", "program": "our DFT code", "energy_above_hull_meV_per_atom": 49, "magnetic_order": "ferromagnetic", "kind_of_order_is_decided_in_this_method": false}, "notes_on_the_results": {"notes": ["The remaining notes are on the crystal's structure and ground state.", "The Mn ions lie on a symmetry axis and, by a rough count from the net moment, may have their d level partly filled, and no run started from a Jahn–Teller distortion that alternates from ion to ion. So r²SCAN+U could have missed a gap that needs such a distortion, or an order of the orbitals or charges.", "The crystal comes out as a metal with its U, which suits insulators: a U favours moments, and an order of charges or orbitals that would open a gap can be missed."]}, "run_times": {"this_property": ["Our DFT code, r²SCAN+U single point with Bader charges (10 atoms, 648 k-points, spin-polarised): 2.4 min on 4 vCPUs (Intel Xeon)."]}}